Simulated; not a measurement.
{"formula": "Cu6Zn5", "space_group": "Immm", "property": "orbital make-up of the electronic states", "method": {"name": "r²SCAN, with Löwdin's projections of the states", "program": "our DFT code", "known_error": "In our tests on 61 crystals, our DFT code and VASP agreed within 0.05 eV on a centre and 1 point on a share nine times in ten, but another choice of orbitals often changes a share by 10 to 60% of itself, and typically moves a centre by 0.1 eV, or by 0.3 for an early metal's d and 0.7 for a metal's p."}, "notes": ["Our DFT code projects the states on free atoms' orbitals, made orthogonal by Löwdin's method, and our own script averages over energy, so counts and shares are approximate.", "A shell's centre is the mean energy of the middle 80% of its filled states, over all its element's atoms, and its marks are the means around their 10% and 90% points. Its count includes its share of the bonds, so a formally empty shell has one too.", "In our tests against measurement (in arXiv:1505.05245 and arXiv:2007.11150), r²SCAN put the d states of Zn and Cd 1.6 to 3.2 eV too high.", "Energies are from the Fermi level, and states are counted down to −12 eV, or −17 for Zn 3d. A shell may have gaps between its marks, so its centre is a mean and needn't be a level. Weight in a distant band can pull a mark far out, and the centre too.", "Densities of states are of both spins, and are converged to about 5%, except beside narrow peaks and in dips. Those at the Fermi level are averaged over about 0.1 eV, so beside a steep edge they take in its tail."], "caution": "Some of these results are doubtful; see the notes after them.", "structure": {"cell": {"a": 4.065, "b": 6.353, "c": 10.888}, "sites": [["Cu", "4g", 0, 0.2972, 0], ["Cu", "8l", 0, 0.2006, 0.3601], ["Zn", "2b", 0, 0.5, 0.5], ["Zn", "4i", 0, 0, 0.1542], ["Zn", "4j", 0.5, 0, 0.3008]], "relaxed_in": "r²SCAN", "starting_structure": "a calculated one from the Alexandria database"}, "values": {"filled_shells": {"Cu 3d": {"electrons_per_atom": 9.8, "centre_eV": -3.19, "lower_mark_eV": -4.3, "upper_mark_eV": -2.3}, "Zn 3d": {"electrons_per_atom": 10.0, "centre_eV": -7.75, "lower_mark_eV": -8.2, "upper_mark_eV": -7.1}}, "states_at_the_fermi_level_per_eV_per_atom": 0.24, "mean_states_per_eV_per_atom_in_ranges_from_the_fermi_level": {"−1.5 to 0 eV": 0.33, "−0.3 to 0 eV": 0.25, "0 to 0.3 eV": 0.24, "0 to 1.5 eV": 0.22}, "shares_at_the_fermi_level_percent": {"Cu 3d": 16, "Zn 3d": 1, "the rest": 83}, "states_at_the_fermi_level_per_eV_per_atom_of_its_element": {"Cu 3d": 0.069, "Zn 3d": 0.006}}, "ground_state": {"method": "r²SCAN", "program": "our DFT code", "energy_above_hull_meV_per_atom": 85, "magnetic_order": "none"}, "notes_on_the_results": {"notes": ["Within 1.5 eV of the Fermi level the density of states, per eV and atom and averaged over about 0.1 eV, is highest (0.39) at −1.00 eV. Within 1.5 eV of the Fermi level it is lowest (0.18) at the upper end of that range.", "The rest of the states lies in shells that aren't named, such as most elements' outer s, or in no orbital, as between the atoms. At the Fermi level it is so large that the named shells are a poor description. Most metals' empty p shells aren't projected on, so their neighbours' counts and shares take in part of that weight."]}, "run_times": {"this_property": ["Our DFT code, r²SCAN single point with density of states (11 atoms, 9×9×9 k-mesh, 17×17×17 k-mesh for the density of states): 34 s on 16 vCPUs (AMD EPYC)."]}}